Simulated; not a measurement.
{"formula": "Rb2Hg(CO3)2", "space_group": "C2/m", "property": "refractive index and optical absorption", "method": {"name": "r²SCAN by independent particles, moved to HSE06's gap, without excitons, local fields, phonons or spin–orbit coupling", "program": "dft", "known_error": "In our tests on 54 crystals with direct gaps over 1.2 eV, it missed the refractive index measured below the gap by 3% on average, while Abbe numbers were about a quarter too high, and absorption near the edge was often only half the measured."}, "notes": ["Local fields, which are strong in a molecule or a molecular ion, would lower the index most along its bonds, and can halve the birefringence, though they hardly changed a carbonate's. If p, d or f levels of Hg form a band edge, spin–orbit coupling mixes them, which can brighten a weak or forbidden transition, though not one that parity forbids, and can shrink the spread between polarisations.", "The onsets share the error of HSE06's gap. In our tests on 150 semiconductors to which it gave 1 to 4 eV, HSE06 missed the measured gap by 0.3 eV on average, and was up to about 1 eV too narrow in ionic ones.", "Coordinates of k are in the reciprocal axes of the conventional cell.", "The remaining notes are on the crystal's structure and ground state.", "The gap in r²SCAN is typically 20 to 30% too narrow, by our tests."], "values": {"refractive_index_at_long_wavelengths": 1.67, "electronic_permittivity": 2.79, "refractive_index_at_589_nm": 1.7, "refractive_index_at_589_nm_by_polarisation": {"at 29° from c": 1.59, "at 53° from a": 1.7, "along b": 1.81}, "birefringence_at_long_wavelengths": 0.192, "birefringence_at_589_nm": 0.223, "abbe_number": null, "onset_of_direct_absorption_at_1_per_μm_eV": 3.27, "onset_above_band_gap_eV": 0.69, "onset_of_direct_absorption_at_10_per_μm_eV": 5.41, "direct_absorption_at_589_nm_per_μm": 0, "efficiency_of_an_ideal_solar_cell_0.5_μm_thick_by_direct_absorption_percent": 2.9}, "structure": {"cell": {"a": 11.205, "b": 5.174, "c": 6.758, "beta": 113.81}, "sites": [["Rb", "4i", 0.1874, 0, 0.6854], ["Hg", "2a", 0, 0, 0], ["C", "4i", 0.4922, 0, 0.223], ["O", "4i", 0.3703, 0, 0.123], ["O", "8j", 0.0596, 0.2852, 0.2792]], "relaxed_in": "r²SCAN", "starting_structure": "a calculated one from the Alexandria database"}, "ground_state": {"method": "r²SCAN", "program": "dft", "energy_above_hull_meV_per_atom": 15, "magnetic_order": "none"}, "notes_on_the_results": {"notes": ["Every transition is moved up by 1.14 eV, which makes the least direct gap 2.63 eV, as in HSE06. The band gap in HSE06 is 2.58 eV, and without phonons nothing is absorbed between the two.", "The transition across r²SCAN's least direct gap, at the zone-boundary point k = (1, 0, 0), is forbidden or nearly so: its Kane energy 2|p|²/m is under 0.01 eV. The first transition at that point whose mean Kane energy is 1 eV or more lies 3.00 eV higher.", "Direct absorption that is under 1 per μm, but can still matter in a thick piece, begins at the least direct gap of 2.63 eV.", "Some polarisation reaches 1 per μm at 3.24 eV, and at 4.88 eV all of them do, a spread of 1.63 eV. The first polarisation lies along b and the last at 29° from a, 90° apart. In between, the strongest absorption falls back to 1.5 per μm, at 3.87 eV.", "Up to 10 eV, the mean ε₂, smoothed by 0.1 eV, has peaks of 0.40 at 3.5 eV, 2.6 at 5.6 eV and 3.6 at 9.2 eV.", "The mean index rises by 0.0286 from 656 to 486 nm, for an Abbe number of 24.6, which doesn't count, since the crystal absorbs at or near those wavelengths.", "Sunlight (AM1.5G) offers 5.3 mA/cm² above the band gap of 2.58 eV, of which a film 500 nm thick on a mirror, with no reflection at its front, absorbs 1.4. With only the radiative loss of a perfect absorber with that gap, a film's efficiency would be 2.9%."]}, "run_times": {"this_property": ["HSE06 single point with band energies (11 atoms, 100 k-points, bands at 2 k-points): 28 s on 16 vCPUs (Intel Xeon).", "r²SCAN single point with independent-particle optics (11 atoms, 96 k-points, 48-point k-mesh for the optics, 79 bands, k·p interpolation between the k-points): 1.8 min on 4 vCPUs (Intel Xeon).", "r²SCAN single point with independent-particle optics (11 atoms, 96 k-points, 1 k-point for the optics, 16 empty bands): 25 s on 4 vCPUs (Intel Xeon).", "Together these used 16 vCPU-minutes."]}}